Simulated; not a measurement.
{"fragment": "CHCHC(CHC)CHC", "formula": "C7H4", "face": "Co(0001)", "about": "Part of a network of reactions for the thermal atomic layer deposition of Co on itself. The slab was cut from the crystal at rev-vdW-DF2's lattice (a = 2.478, c = 4.003 Å), and is 6.0 Å thick, with its lowest 50% of atoms held. It's a magnet in rev-vdW-DF2, with up to 1.7 μB on an atom, and the learned potentials that proposed its structures take no spin. In rev-vdW-DF2's tests of this slab with Cl, CO and an adatom, a finer k-mesh than the energies' moved an energy of adsorption by up to 0.02 eV (1.2%), a wider cell (where the site was the same) by 0.01 eV (0.7%), and more held layers by 0.02 eV (0.9%), where the percentages are of those energies' mean size. r²SCAN+rVV10 makes the clean slab a stronger magnet than rev-vdW-DF2 does (1.80 μB an atom against 1.67), and can stand apart on it: counted from CH₄ and H₂, it puts a C atom 0.67 eV higher, against at most 0.13 on the pure metals without spin.", "method": "Plane-wave PAW DFT. rev-vdW-DF2 made the structures and vibrations, from starts that learned potentials proposed, and r²SCAN+rVV10, optB88-vdW and RPBE are single points on those structures. optB88-vdW is close kin to rev-vdW-DF2, so their agreement shows little, and RPBE has no dispersion, so it binds large fragments too weakly. A star marks what is adsorbed. Each fragment is alone in its cell on a clean face, where a film that grows is crowded and rough. Energies are electronic, with no zero-point energy unless they say so. The slab is Co64, with its lowest 32 atoms held, in a cell of 0.85 nm² by 22.5 Å, with a dipole correction. Its k-mesh is 2×2 shifted for structures and 3×3 shifted for energies, which are extrapolated from a Gaussian smearing of 0.2 eV. Each energy had a search for lower electronic states. rev-vdW-DF2's also tested for a magnet, and the other methods have spin only where it found one. Free molecules and solids were relaxed in rev-vdW-DF2 too, in cells and meshes of their own, and each method has one cutoff for them and the slab. Atoms count as bonded within 1.22 times the sum of their covalent radii plus 0.1 Å, and hollows of different stacking aren't told apart. Wavenumbers are with the slab held still, so by the reduced mass the stretch of a bond to one of its atoms is too low, by up to about half where that atom is much the lighter.", "search": "The learned potential PET-MAD relaxed 112 starts, which were made by docking it at random sites. It then tried 96 changes to the lowest. Another learned potential relaxed 144 more starts. DFT relaxed 3 of the proposed structures.", "known_errors": ["Against 9 binding energies of H, O and small molecules on Ru, Rh and Ir, derived from measurements, the mean absolute error was 0.33 eV (29% of the mean size) in rev-vdW-DF2, 0.49 (43%) in r²SCAN+rVV10, 0.33 (29%) in optB88-vdW and 0.29 (25%) in RPBE. In rev-vdW-DF2, all of them were too strong. RPBE's error is mostly that of NH₃ and two alkanes, which it binds too weakly or not at all. In rev-vdW-DF2, 7 differences between them of over 0.2 eV (0.61 on average) were 25% off, and 100% had the right sign. So rev-vdW-DF2 missed our pass mark (0.2 eV and 25%, with differences under 50% off and 85% right in sign). Trends between faces are barely tested. No measured case had a halogen, a precursor or a large ligand, or was on Mo or a compound.", "A random 75 early fragments were searched again, about three times as hard and from another seed. In rev-vdW-DF2 that found a state over 0.1 eV lower (3% of a mean formation energy) in 6 of them, by at most 0.8 eV. The larger ones among them had had about 50 to 65 starts on PET-MAD, where later ones have 112."], "first_starts_that_became_something_else_on_PET-MAD": {"cyclo[C(CHC)CHCCHCH]*": 11, "CHCHC(CCH)CHC*": 3, "CHCHC(CC)CHC* + H*": 1, "cyclo[C(CHC)CH(C)CHCH]*": 1, "others": 1}, "formation_energy_eV": {"reaction": "7 CH4(g) → CHCHC(CHC)CHC* + 12 H2(g)", "rev-vdW-DF2": 7.7, "r²SCAN+rVV10": 9.28, "optB88-vdW": 7.95, "RPBE": 10.66, "range": "2.96 eV, 33% of their mean size (1.58 eV without RPBE)", "signs": "agree"}, "in_rev-vdW-DF2": {"bonded": "C to 3 Co (×3); C to 1 Co (×4)", "bonds_to_the_slab_Å": {"C1–Co(s)": [1.83, 1.86, 1.96], "C2–Co(s)": [2.02], "C4–Co(s)": [2.36], "C5–Co(s)": [2.04], "C7–Co(s)": [1.87, 1.87, 1.93], "C8–Co(s)": [2.09], "C10–Co(s)": [1.95, 2.03, 2.13]}, "own_bonds_Å": {"C1–C2": 1.42, "C2–C4": 1.45, "C4–C5": 1.47, "C5–C7": 1.42, "C4–C8": 1.46, "C8–C10": 1.43}, "bader_charge_e": -1.55, "bader_charges_e": {"C1": -0.47, "C2": -0.1, "C4": -0.06, "C5": -0.1, "C7": -0.48, "C8": -0.1, "C10": -0.43}, "work_function_eV": {"clean": 5.21, "with_it": 4.53}, "d_band_centre_of_the_bonded_atoms_when_clean_eV": -1.39, "moment_of_the_cell_μB": {"clean": 106.89, "with_it": 101.64}, "largest_move_of_a_slab_atom_Å": 0.15, "wavenumbers_cm-1": "193 215 288 308 345 395 429 441 463 489 502 539 580 603 688 717 753 771 816 859 1044 1112 1139 1166 1176 1247 1269 1334 1350 2655 3005 3027 3038", "poses_and_their_eV_above_it_on_the_structures_mesh": [["C to 3 Co (×3); C to 1 Co (×4)", 0.0], ["C to 3 Co (×3); C to 1 Co (×3)", 0.13], ["C to 3 Co (×3); C to 1 Co (×3)", 0.17]], "structure_Å": "C1 0.00 0.00 1.22; C2 1.05 -0.58 1.97; H3 1.81 0.01 2.50; C4 1.15 -2.02 2.00; C5 -0.09 -2.81 1.98; H6 -0.13 -3.74 2.57; C7 -1.21 -2.32 1.26; C8 2.45 -2.68 2.13; H9 2.51 -3.55 2.79; C10 3.63 -2.18 1.50; H11 4.57 -2.60 1.95; Co(s) -0.04 1.38 0.03; Co(s) 1.26 -0.82 -0.03; Co(s) -1.29 -0.82 0.15; Co(s) 0.00 -3.06 -0.04; Co(s) -2.51 -2.99 0.10; Co(s) 2.47 -3.04 0.07; Co(s) 4.95 -3.00 0.04; Co(s) 3.71 -0.82 0.09"}, "doubts": ["Some of these results are doubtful; see the notes after them."], "notes_on_the_results": {"doubts": ["It changes the cell's moment by -5.2 μB in rev-vdW-DF2, but by -2.0 in r²SCAN+rVV10, so their magnetic states may differ."]}, "run_times": ["a search for a fragment's poses with the learned potential PET-MAD (75 atoms): 545 s on 16 vCPUs (AMD EPYC).", "relaxations with a learned potential, and not DFT (75 atoms): 28 s on one shared H100.", "rev-vdW-DF2 relaxation of a slab, 4 runs (64 to 75 atoms): 82 to 345 s each on 16 vCPUs (AMD EPYC, Intel Xeon).", "rev-vdW-DF2 single point on a slab, with a search for lower electronic states, 3 runs (64 to 75 atoms): 138 to 494 s each on 16 vCPUs (Intel Xeon).", "r²SCAN+rVV10 single point on a slab, with a search for lower electronic states, 2 runs (64 to 75 atoms): 241 to 273 s each on 16 vCPUs (AMD EPYC).", "optB88-vdW single point on a slab, with a search for lower electronic states, 2 runs (64 to 75 atoms): 144 to 277 s each on 16 vCPUs (AMD EPYC, Intel Xeon).", "RPBE single point on a slab, with a search for lower electronic states, 2 runs (64 to 75 atoms): 124 to 207 s each on 16 vCPUs (AMD EPYC, Intel Xeon).", "rev-vdW-DF2 force constants of an adsorbate by finite differences in the DFT code, 2 runs (75 atoms): 958 to 2,051 s each on 16 vCPUs (Intel Xeon)."]}